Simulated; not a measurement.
{"formula": "LaAg", "space_group": "Pm-3m", "property": "the elastic constants, and the bulk, shear and Young's moduli", "method": {"name": "small strains, starting from the crystal as relaxed in revPBE+D3", "program": "our DFT code", "run_in": "revPBE+D3", "as_run": ["Our DFT code strained the relaxed crystal, in revPBE+D3."], "in_general": "The cell is strained slightly along each independent direction, its atoms are relaxed, and the elastic constants are read from the stresses, in the ground state's own method and magnetic order. The moduli are Hill's means for a dense polycrystal at 0 K. They say how a perfect crystal gives at first, and nothing of when it yields or breaks. Our DFT code, VASP or ABINIT gives the forces and stresses, and our own scripts fit the constants to them. Outside our DFT code they also relax the atoms, and they correct VASP's stress for its cutoff."}, "notes": ["Our DFT code strained the relaxed crystal, in revPBE+D3."], "caution": "Some of these results are doubtful; see the notes after them.", "values": {"bulk_modulus_in_GPa": 56, "shear_modulus_in_GPa": 15, "Young's_modulus_in_GPa": 41}, "structure": {"cell": {"a": 3.748}, "sites": [["La", "1a", 0, 0, 0], ["Ag", "1b", 0.5, 0.5, 0.5]], "relaxed_in": "revPBE+D3", "starting_structure": "a calculated one from the Materials Project"}, "notes_on_the_results": {"notes": ["Elastic constants in GPa (atoms relaxed under strains of about 2%): C₁₁ = 63.7, C₁₂ = 52.4, C₄₄ = 27.3.", "A polycrystal, by Hill's mean: bulk modulus 56.2 GPa, shear modulus 14.7 GPa, Young's modulus 40.6 GPa, Poisson's ratio 0.38. The crystal is so anisotropic that the mean is only a rough guide, since Reuss's and Voigt's bounds put the shear modulus between 10.8 and 18.6 GPa."]}, "run_times": {"this_calculation": ["Our DFT code, revPBE+D3 relaxation in a fixed cell for the elastic constants, 2 runs (2 atoms, 22×22×22 k-mesh, 1 step): 5 to 9 s each on 16 vCPUs."]}}